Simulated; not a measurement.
{"formula": "K3Sc2MoO6", "space_group": "C2/m", "property": "orbital make-up of the electronic states", "method": {"name": "r²SCAN+U (U = 2.7 eV on Mo), with Löwdin's projections of the states", "program": "our DFT code", "known_error": "In our tests on eleven compounds of Cr to Ni, VASP's U, which acts on other orbitals than our DFT code's, gave the d states 1 to 9 points more of the valence edge, in one made the lowest empty state another band's, and moved the d states' centre up by up to 0.4 eV and the anion's p down by up to 0.6 in the five where those were compared, while another choice of orbitals often changes a share by 10 to 60% of itself."}, "notes": ["Our DFT code projects the states on free atoms' orbitals, made orthogonal by Löwdin's method, and our own script averages over energy, so counts and shares are approximate.", "A shell's centre is the mean energy of the middle 80% of its filled states, over all its element's atoms, and its marks are the means around their 10% and 90% points. Its count includes its share of the bonds, so a formally empty shell has one too.", "What a shell has below the lowest energy that is counted, as in the 2s bands of N, O and F, is left out, so its count can be short.", "Energies are from the valence-band top, and states are counted down to −12 eV, or −17 for K 3p. A shell may have gaps between its marks, so its centre is a mean and needn't be a level. Weight in a distant band can pull a mark far out, and the centre too.", "The U lowers the filled states of the shell that it acts on and raises the empty ones, so these figures depend on its size.", "The shares of the highest filled and the lowest empty state are means over any states that are degenerate with them. Those within 0.3 eV can differ, since a flatter band nearby can outweigh that state.", "The rest of the states lies in shells that aren't named, such as most elements' outer s, or in no orbital, as between the atoms. Most metals' empty p shells aren't projected on, so their neighbours' counts and shares take in part of that weight.", "The d shell of Sc is wide enough to take in part of the neighbours' states, so its weight in the filled states can be too high.", "The remaining notes are on the crystal's structure and ground state.", "The gap in r²SCAN+U may be too narrow, but a U on Mo or W can also open a gap in a crystal that is really a metal.", "r²SCAN+U can choose the wrong magnetic order, or give one to a crystal that really has none."], "caution": "The crystal's structure or ground state is in some doubt; see the notes after the results.", "structure": {"cell": {"a": 5.585, "b": 9.671, "c": 6.351, "beta": 107.03}, "sites": [["K", "2a", 0, 0, 0], ["K", "4g", 0, 0.3353, 0], ["Sc", "4h", 0, 0.1668, 0.5], ["Mo", "2d", 0, 0.5, 0.5], ["O", "4i", 0.2215, 0, 0.6792], ["O", "8j", 0.229, 0.3309, 0.6796]], "relaxed_in": "r²SCAN+U (U = 2.7 eV on Mo)", "starting_structure": "a calculated one from the Alexandria database"}, "values": {"filled_shells": {"K 3p": {"electrons_per_atom": 5.9, "centre_eV": -13.77, "lower_mark_eV": -14.4, "upper_mark_eV": -13.5}, "Sc 3d": {"electrons_per_atom": 1.2, "centre_eV": -3.48, "lower_mark_eV": -4.6, "upper_mark_eV": -2.3}, "Mo 4d": {"electrons_per_atom": 4.1, "centre_eV": -2.55, "lower_mark_eV": -4.9, "upper_mark_eV": -0.1}, "O 2p": {"electrons_per_atom": 5.1, "centre_eV": -3.05, "lower_mark_eV": -4.3, "upper_mark_eV": -1.8}}, "shares_within_0.3_eV_of_the_valence_band_top_percent": {"Mo 4d": 53, "O 2p": 41, "Sc 3d": 3, "the rest": 4}, "shares_within_0.3_eV_of_the_conduction_band_bottom_percent": {"Sc 3d": 50, "Mo 4d": 24, "O 2p": 8, "the rest": 19}, "shares_of_the_highest_filled_state_percent": {"Mo 4d": 50, "O 2p": 46, "Sc 3d": 1, "the rest": 3}, "shares_of_the_lowest_empty_state_percent": {"Sc 3d": 49, "Mo 4d": 24, "O 2p": 7, "the rest": 20}}, "ground_state": {"method": "r²SCAN+U", "program": "our DFT code", "energy_above_hull_meV_per_atom": 2, "magnetic_order": "antiferromagnetic"}, "notes_on_the_results": {"notes": ["The highest energy at which K 3p holds most of the states is −13.31 eV, and the next band begins 7.90 eV above that.", "The remaining notes are on the crystal's structure and ground state.", "The lowest calculated mixture of competing phases rests on the fitted energy of Mo, with which that metal's compounds are usually off by 0.1 eV for each of its atoms, and seldom by over 0.3. Alloys and other metal-rich compounds of Mo are left out in r²SCAN+U, and one of them might lower the mixture."]}, "run_times": {"this_property": ["Our DFT code, r²SCAN+U single point with density of states (24 atoms, 108 k-points, 720-point k-mesh for the density of states, spin-polarised): 4.0 min on 16 vCPUs (Intel Xeon)."]}}